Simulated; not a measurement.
{"formula": "NaMgAsO4", "space_group": "I-4", "property": "band gap", "method": {"name": "HSE06, without phonons or spin–orbit coupling, but for the values that name the coupling", "program": "dft", "known_error": "In our tests on crystals other than halides to which it gave 4 to 6 eV, HSE06 missed 14 measured band gaps by 0.4 eV on average, nearly always too narrow, and 28 edges of absorption by as much, either way."}, "notes": ["Coordinates of k are in the reciprocal axes of the conventional cell."], "caution": "The crystal's structure or ground state is in some doubt; see the notes after the results.", "structure": {"cell": {"a": 5.242, "c": 7.702}, "sites": [["Na", "2a", 0, 0, 0], ["Mg", "2b", 0, 0, 0.5], ["As", "2c", 0, 0.5, 0.25], ["O", "8g", 0.155, 0.2835, 0.373]], "relaxed_in": "r²SCAN", "starting_structure": "a calculated one from the Alexandria database"}, "values": {"band_gap_eV": 5.84, "gap_type": "indirect", "valence_top_at": "zone-boundary point k = (0.5, 0, 0.5)", "conduction_bottom_at": "Γ", "least_direct_gap_eV": 6.05, "least_direct_gap_at": "Γ", "band_gap_with_spin_orbit_eV": 5.84}, "ground_state": {"method": "r²SCAN", "program": "dft", "energy_above_hull_meV_per_atom": 45, "band_gap_eV": 4.66, "magnetic_order": "none"}, "notes_on_the_results": {"notes": ["Spin–orbit coupling doesn't change the gap in r²SCAN on this structure, and so is taken not to change HSE06's.", "The remaining notes are on the crystal's structure and ground state.", "The crystal lies 45 meV per atom above another structure of this formula, one built by analogy with a form of NaCdAsO₄, in space group Pnma."]}, "run_times": {"this_property": ["HSE06 single point with band energies (7 atoms, 4×4×4 k-mesh, bands at 1 k-point): 9 s on 16 vCPUs (Intel Xeon).", "r²SCAN+SOC single point with band energies (7 atoms, 72 k-points, with a search for the band edges over many further k-points): 13 s on 16 vCPUs (Intel Xeon).", "Together these used 5.9 vCPU-minutes.", "Of these, the runs added for a study of the band edges with spin–orbit coupling (methods run: r²SCAN+SOC) used 3.5 vCPU-minutes.", "A calculation may also rest on runs that weren't added for it."]}}